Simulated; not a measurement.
{"material": "amorphous SiO₂/largely crystalline HfO₂ with an oxide layer of 75% Li and 25% Ta", "family": "dipole layers between amorphous silica and largely crystalline hafnia", "design": {"dopant": "Ta", "codopant": "Li", "share": 75}, "added_cations_1e14_per_cm2": {"Li": 5.44, "Ta": 1.81}, "method": "Learned potentials made this structure. NEP89 quenched the two films, and PET-MAD relaxed them, and then, with every mass set to 25 u, melted the middle of the stack at 5000 K, held it at 3200 K for 4.5 ps, cooled it to 1400 K in 9 ps and then to 100 K, and relaxed it. r²SCAN at 500 eV (PAW, Γ point, dipole correction) then relaxed it for up to 12 steps, towards 0.12 eV/Å. Atoms tagged 0 stayed where the potentials put them, and those tagged 2 moved as one body. The undoped stacks' and crystalline oxides' values were calculated beforehand in the DFT code, with the same PAW files. A threshold shift is the vacuum step of a blank, which is the same stack with a layer of HfO₂, less this stack's.", "check_against_measurements": "This method missed its check: for six elements, differences between mean shifts were 0.32 V off, where 0.25 was allowed and predicting no change gives 0.44. That supports a large change's direction, and not its size. The other quantities are unchecked. No measured shift was compared for Li.", "limits": "There is no silicon channel, gate metal or fixed charge, and the layer was put at the interface by hand. The potentials have no explicit long-range electrostatics. PET-MAD's energies favour large dipoles more than r²SCAN's do, so it probably exaggerates differences between layers. The slab's free faces can set its gap. The melt's height is fixed by an assumed volume for each oxide, which the added thickness mostly repeats.", "note": "This is one small glass. Its step scatters from glass to glass by 0.6 to 1.2 V, depending on the layer, so only the mean of many is a prediction. A state's shares are as the DFT code divides it among the atoms, and another division would give other shares.", "zero_of_the_shifts": "The blank only adds HfO₂ to HfO₂, which should shift nothing, yet its vacuum step lies 0.26 ± 0.05 V from that of the stack with no layer, for an unknown cause. So the zero of these shifts is unsure by about that much, and those from the blank were mostly more negative than the measured ones.", "threshold_shift_of_all_cells_V": {"mean": -0.899, "standard_error": 0.077, "cells": 127, "mean_from_the_stack_with_no_layer": -0.644}, "r2SCAN": {"vacuum_step_hafnia_less_silica_eV": -1.158, "slab_gap_eV": 3.923, "highest_filled_state_shares": {"O": 0.92, "Si": 0.04, "Hf": 0.0, "Li": 0.04, "Ta": 0.0}, "lowest_empty_state_shares": {"O": 0.33, "Si": 0.01, "Hf": 0.08, "Li": 0.01, "Ta": 0.57}, "threshold_shift_V": 0.151, "largest_force_left_eV_per_angstrom": 0.072, "dopants": {"Li": {"effective_coordination_number": 2.86, "oxygen_bond_angstrom": 1.941, "share_of_its_oxygens_on_Si": 0.53, "share_of_its_oxygens_on_Hf": 0.6}, "Ta": {"effective_coordination_number": 4.63, "oxygen_bond_angstrom": 1.929, "share_of_its_oxygens_on_Si": 0.5, "share_of_its_oxygens_on_Hf": 0.4}}, "Si_O_Si_bridges": 41, "oxygens_on_one_Si": 14, "O_O_bonds": 0}, "structure_from_the_learned_potentials": {"cell_angstrom": [10.5, 10.5, 28.0], "elements": "O Si O Si O O O O O O Si O Si O O O O Si O Si O O O Si O O Si O O O O Si Si Si O O Si O Si O O O O O O O Si Si Si O Si O Si Si O Si O O O O Si O Si Si O O O O O O Si O O Hf O O Hf Hf Hf Hf O Hf O O Hf O Hf Hf Hf Hf O Hf O O O Hf O O Hf Hf O O O O O O O O O O O Hf Hf O O O O O Hf O Hf Hf O Hf Hf O O O Hf O O O O O O O Hf O O O O O O O Li O Li O O O Ta Li Li Ta Li O O O O Li", "tags": "0111001110100100101001000110011000001110001100011101000001111011111110112112122221121222211112211221122221221212112122212112111222211211111212111111111111111111", "positions_angstrom": [[3.092, 1.121, 7.536], [1.637, 7.122, 15.83], [5.293, 5.744, 9.793], [6.842, 10.356, 10.564], [2.183, 6.984, 5.744], [3.866, 6.94, 7.785], [1.838, 2.223, 9.505], [10.294, 8.231, 9.823], [3.075, 1.378, 11.649], [9.058, 6.115, 8.454], [4.469, 0.685, 12.115], [5.565, 9.463, 7.377], [1.804, 0.98, 8.501], [0.268, 5.683, 10.37], [3.583, 2.873, 5.721], [0.832, 9.074, 6.383], [7.509, 1.16, 9.88], [8.568, 6.41, 6.943], [1.844, 10.057, 9.287], [7.041, 9.083, 7.939], [3.903, 4.361, 8.018], [2.405, 6.56, 17.207], [1.005, 6.893, 8.056], [4.42, 4.039, 6.504], [9.868, 6.897, 6.054], [9.685, 4.682, 13.013], [6.086, 3.214, 13.023], [9.535, 0.22, 5.375], [8.294, 2.97, 8.004], [7.716, 2.991, 13.245], [5.201, 10.388, 10.836], [8.001, 0.454, 5.907], [0.483, 0.132, 6.109], [3.167, 1.306, 5.93], [6.786, 10.088, 5.17], [8.024, 4.979, 6.32], [1.684, 5.442, 11.154], [5.982, 4.457, 12.007], [5.152, 2.421, 15.572], [7.524, 7.674, 7.185], [7.779, 2.079, 5.729], [0.487, 0.898, 7.556], [7.033, 9.09, 9.553], [2.714, 3.102, 17.039], [7.997, 10.326, 7.437], [5.934, 3.531, 6.711], [3.774, 6.914, 6.14], [7.815, 2.72, 9.538], [2.656, 2.712, 10.81], [2.085, 8.672, 11.318], [7.532, 3.424, 6.653], [1.87, 6.107, 12.556], [3.947, 5.738, 8.892], [5.308, 9.598, 5.78], [4.627, 8.132, 5.429], [0.841, 7.464, 6.532], [4.285, 0.281, 5.363], [6.392, 3.435, 9.575], [5.604, 1.812, 12.388], [0.301, 8.011, 16.063], [0.916, 9.266, 10.449], [4.343, 5.45, 5.676], [10.379, 6.717, 9.219], [5.431, 4.288, 10.5], [8.721, 3.383, 10.706], [10.441, 10.372, 11.147], [1.714, 3.809, 11.496], [2.762, 5.826, 9.97], [6.594, 1.662, 15.55], [1.712, 0.873, 5.298], [9.136, 3.412, 12.286], [4.059, 3.455, 10.535], [3.73, 3.092, 20.824], [6.535, 8.21, 17.226], [5.464, 9.28, 15.865], [8.93, 8.338, 22.778], [3.624, 9.841, 15.204], [10.227, 3.087, 22.406], [2.316, 8.34, 21.306], [4.979, 3.088, 22.408], [6.451, 10.088, 21.016], [10.168, 9.844, 15.586], [7.934, 3.006, 17.274], [8.979, 6.587, 20.821], [9.079, 9.925, 18.682], [8.93, 1.34, 22.778], [10.227, 6.587, 22.406], [10.228, 10.087, 22.407], [7.564, 1.338, 21.303], [1.375, 4.598, 17.309], [2.653, 8.015, 14.916], [4.037, 3.102, 18.67], [5.11, 4.83, 18.893], [8.979, 10.086, 20.821], [3.681, 8.34, 22.782], [6.621, 4.938, 17.37], [5.251, 3.384, 16.888], [3.681, 4.844, 22.782], [2.315, 4.841, 21.307], [3.866, 6.677, 18.66], [10.1, 3.22, 15.605], [0.871, 4.838, 22.829], [3.681, 1.341, 22.781], [8.931, 4.839, 22.779], [1.202, 6.59, 21.018], [10.226, 5.124, 18.309], [8.981, 3.088, 20.82], [6.124, 8.337, 22.826], [0.47, 2.754, 18.064], [6.452, 3.087, 21.018], [10.429, 0.29, 17.451], [4.978, 10.087, 22.408], [1.695, 1.282, 17.138], [8.174, 9.558, 16.803], [6.123, 1.337, 22.829], [10.262, 8.337, 18.832], [1.202, 3.088, 21.019], [1.202, 10.09, 21.018], [7.565, 4.838, 21.303], [8.209, 1.318, 19.167], [2.314, 1.339, 21.307], [9.156, 6.759, 18.745], [7.687, 8.366, 19.133], [7.564, 8.338, 21.303], [3.956, 10.103, 18.822], [2.538, 4.812, 19.077], [5.092, 1.31, 18.653], [3.73, 10.089, 20.823], [4.978, 6.587, 22.407], [6.451, 6.587, 21.016], [3.73, 6.591, 20.822], [9.954, 2.032, 12.532], [2.923, 10.082, 17.153], [0.873, 8.338, 22.83], [3.963, 1.369, 15.5], [2.543, 1.305, 19.114], [9.207, 3.187, 18.78], [5.35, 6.516, 17.046], [7.818, 4.843, 19.138], [0.873, 1.337, 22.83], [4.187, 10.153, 13.287], [6.123, 4.837, 22.828], [2.755, 8.321, 19.285], [1.397, 0.305, 15.308], [9.186, 5.498, 14.633], [7.565, 4.553, 15.391], [2.23, 7.815, 12.914], [5.169, 3.47, 14.309], [5.154, 8.472, 18.637], [10.066, 9.289, 13.601], [9.356, 0.212, 12.665], [6.754, 1.574, 17.83], [1.006, 4.882, 13.648], [8.36, 2.835, 15.356], [3.489, 9.228, 10.204], [7.909, 6.635, 17.14], [7.645, 10.176, 11.977], [1.09, 5.604, 15.448], [8.856, 0.8, 14.6], [7.051, 10.409, 15.305]]}, "structure_after_r2SCAN": {"cell_angstrom": [10.5, 10.5, 28.0], "elements": "O Si O Si O O O O O O Si O Si O O O O Si O Si O O O Si O O Si O O O O Si Si Si O O Si O Si O O O O O O O Si Si Si O Si O Si Si O Si O O O O Si O Si Si O O O O O O Si O O Hf O O Hf Hf Hf Hf O Hf O O Hf O Hf Hf Hf Hf O Hf O O O Hf O O Hf Hf O O O O O O O O O O O Hf Hf O O O O O Hf O Hf Hf O Hf Hf O O O Hf O O O O O O O Hf O O O O O O O Li O Li O O O Ta Li Li Ta Li O O O O Li", "tags": "0111001110100100101001000110011000001110001100011101000001111011111110112112122221121222211112211221122221221212112122212112111222211211111212111111111111111111", "positions_angstrom": [[3.092, 1.121, 7.536], [1.775, 7.058, 15.875], [5.284, 5.735, 9.811], [6.878, 10.337, 10.583], [2.183, 6.984, 5.744], [3.866, 6.94, 7.785], [1.85, 2.212, 9.516], [10.302, 8.234, 9.811], [3.105, 1.358, 11.658], [9.058, 6.115, 8.454], [4.494, 0.655, 12.14], [5.565, 9.463, 7.377], [1.804, 0.98, 8.501], [0.276, 5.691, 10.379], [3.583, 2.873, 5.721], [0.832, 9.074, 6.383], [7.499, 1.156, 9.883], [8.568, 6.41, 6.943], [1.86, 10.05, 9.275], [7.041, 9.083, 7.939], [3.903, 4.361, 8.018], [2.559, 6.496, 17.242], [1.005, 6.893, 8.056], [4.42, 4.039, 6.504], [9.868, 6.897, 6.054], [9.752, 4.609, 13.051], [6.144, 3.176, 13.05], [9.535, 0.22, 5.375], [8.294, 2.97, 8.004], [7.77, 2.945, 13.255], [5.24, 10.359, 10.871], [8.001, 0.454, 5.907], [0.483, 0.132, 6.109], [3.167, 1.306, 5.93], [6.786, 10.088, 5.17], [8.024, 4.979, 6.32], [1.692, 5.434, 11.162], [5.986, 4.42, 12.036], [5.303, 2.353, 15.63], [7.524, 7.674, 7.185], [7.779, 2.079, 5.729], [0.487, 0.898, 7.556], [7.049, 9.08, 9.552], [2.862, 3.03, 17.095], [7.997, 10.326, 7.437], [5.934, 3.531, 6.711], [3.774, 6.914, 6.14], [7.835, 2.713, 9.548], [2.681, 2.691, 10.819], [2.124, 8.612, 11.27], [7.532, 3.424, 6.653], [1.897, 6.086, 12.57], [3.947, 5.738, 8.892], [5.308, 9.598, 5.78], [4.627, 8.132, 5.429], [0.841, 7.464, 6.532], [4.285, 0.281, 5.363], [6.431, 3.462, 9.593], [5.623, 1.782, 12.43], [0.447, 7.965, 16.101], [0.947, 9.244, 10.437], [4.343, 5.45, 5.676], [10.381, 6.716, 9.22], [5.443, 4.28, 10.52], [8.764, 3.338, 10.724], [10.504, 10.349, 11.17], [1.743, 3.797, 11.5], [2.761, 5.808, 9.968], [6.748, 1.603, 15.606], [1.712, 0.873, 5.298], [9.186, 3.352, 12.307], [4.085, 3.424, 10.527], [3.909, 3.015, 20.888], [6.688, 8.137, 17.278], [5.621, 9.2, 15.89], [9.109, 8.261, 22.842], [3.787, 9.762, 15.254], [10.406, 3.01, 22.47], [2.495, 8.262, 21.369], [5.158, 3.01, 22.472], [6.63, 10.01, 21.08], [10.299, 9.794, 15.624], [8.103, 2.93, 17.314], [9.158, 6.51, 20.884], [9.23, 9.851, 18.737], [9.109, 1.263, 22.842], [10.406, 6.51, 22.47], [10.407, 10.009, 22.471], [7.743, 1.26, 21.366], [1.526, 4.526, 17.36], [2.791, 7.945, 14.956], [4.192, 3.03, 18.723], [5.277, 4.751, 18.958], [9.158, 10.009, 20.885], [3.86, 8.263, 22.845], [6.771, 4.87, 17.436], [5.408, 3.307, 16.954], [3.86, 4.767, 22.846], [2.494, 4.764, 21.37], [4.014, 6.608, 18.711], [10.247, 3.138, 15.65], [1.05, 4.761, 22.892], [3.86, 1.264, 22.845], [9.11, 4.762, 22.843], [1.381, 6.512, 21.081], [10.377, 5.053, 18.356], [9.16, 3.011, 20.884], [6.303, 8.26, 22.89], [0.628, 2.696, 18.134], [6.631, 3.01, 21.081], [10.571, 0.221, 17.509], [5.157, 10.01, 22.471], [1.83, 1.207, 17.198], [8.325, 9.491, 16.852], [6.302, 1.26, 22.893], [10.41, 8.262, 18.891], [1.38, 3.011, 21.083], [1.381, 10.012, 21.082], [7.744, 4.76, 21.367], [8.36, 1.245, 19.228], [2.493, 1.262, 21.37], [9.311, 6.685, 18.807], [7.842, 8.292, 19.19], [7.743, 8.261, 21.367], [4.099, 10.036, 18.876], [2.7, 4.754, 19.127], [5.244, 1.238, 18.706], [3.909, 10.012, 20.886], [5.157, 6.51, 22.47], [6.63, 6.51, 21.08], [3.909, 6.513, 20.886], [10.011, 1.979, 12.556], [3.08, 10.012, 17.194], [1.052, 8.261, 22.894], [4.128, 1.288, 15.558], [2.693, 1.221, 19.174], [9.357, 3.119, 18.833], [5.498, 6.446, 17.121], [7.979, 4.765, 19.199], [1.052, 1.26, 22.894], [4.201, 10.115, 13.306], [6.302, 4.759, 22.892], [2.915, 8.24, 19.341], [1.523, 0.251, 15.367], [9.334, 5.455, 14.697], [7.719, 4.508, 15.436], [2.29, 7.801, 12.916], [5.293, 3.422, 14.382], [5.308, 8.425, 18.676], [10.157, 9.237, 13.632], [9.426, 0.156, 12.699], [6.913, 1.499, 17.881], [1.096, 4.817, 13.676], [8.5, 2.789, 15.39], [3.522, 9.19, 10.171], [8.059, 6.561, 17.201], [7.714, 10.143, 11.976], [1.205, 5.545, 15.5], [8.975, 0.748, 14.64], [7.192, 10.344, 15.385]]}, "run_times": ["melt and quench of 2 cells with the learned potential PET-MAD, 64 runs (160 atoms): 2,686 to 5,239 s each on 4 vCPUs (AMD EPYC, Intel Xeon).", "r²SCAN relaxation, 127 runs (160 atoms): 99 to 911 s each on 16 vCPUs (AMD EPYC, Intel Xeon).", "HSE06 single point, 3 runs (160 atoms): 622 to 738 s each on 16 vCPUs (Intel Xeon)."]}